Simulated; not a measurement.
{"formula": "VRhPt6", "space_group": "P4/mmm", "property": "altermagnetism and spin splitting", "method": {"name": "r²SCAN", "program": "dft", "known_error": "Its classing of a given order agreed with a second analysis for all 137 antiferromagnets in our tests, so it is as sure as the calculated order and structure."}, "notes": ["In the calculated order, spins are opposed in all of the V–V pairs at 3.89 Å and in none at 5.51 Å. The real crystal's pattern can be another.", "The values leave out spin–orbit coupling.", "The remaining notes are on the crystal's structure and ground state.", "r²SCAN can give a metal moments that are too large, or that the real one lacks, and can choose the wrong order."], "structure": {"cell": {"a": 3.894, "c": 7.82}, "sites": [["V", "1a", 0, 0, 0], ["Rh", "1b", 0, 0, 0.5], ["Pt", "1c", 0.5, 0.5, 0], ["Pt", "1d", 0.5, 0.5, 0.5], ["Pt", "4i", 0, 0.5, 0.2441]], "relaxed_in": "r²SCAN", "starting_structure": "a calculated one from the Alexandria database"}, "values": {"is_altermagnet": false, "largest_spin_moment_within_a_sphere_μB": 1.42}, "ground_state": {"method": "r²SCAN", "program": "dft", "energy_above_hull_meV_per_atom": 47, "magnetic_order": "antiferromagnetic"}, "notes_on_the_results": {"notes": ["It isn't an altermagnet, since a translation takes one spin's atoms to the other's, which makes the two spins' bands the same at every k-point. None of the orders that were searched is one."]}}